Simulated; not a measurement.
{"formula": "ScInSnCl6", "space_group": "P312", "property": "spin–orbit splittings at the band edges", "method": {"name": "r²SCAN with spin–orbit coupling", "program": "dft", "known_error": "In our tests on 11 semiconductors with no atom heavier than tellurium, r²SCAN's split-off energies were typically 5% under the measured ones (in Carrier and Wei, arXiv:cond-mat/0403409), while its gaps are usually too narrow, and its spin splittings have had only one test against measurement (Sakano et al., arXiv:1205.3005)."}, "notes": ["The bands, and so the gap, were made self-consistent with spin–orbit coupling, with no atom moved.", "Coordinates of k are in the reciprocal axes of the conventional cell.", "The remaining notes are on the crystal's structure and ground state.", "The gap of a halide in r²SCAN+rVV10 is typically 25 to 35% too narrow, by our tests."], "structure": {"cell": {"a": 7.017, "c": 6.353}, "sites": [["Sc", "1a", 0, 0, 0], ["In", "1d", "1/3", "2/3", 0.5], ["Sn", "1e", "2/3", "1/3", 0], ["Cl", "6l", 0.2987, 0.0193, 0.229]], "relaxed_in": "r²SCAN+rVV10", "starting_structure": "a calculated one from the Alexandria database"}, "values": {"r²SCAN_gap_without_the_coupling_eV": 2.74, "r²SCAN_gap_with_the_coupling_eV": 2.73, "valence_top_at": "near k = (0, 0, 0.04)", "conduction_bottom_at": "near k = (0.38, −0.17, 0.46)", "valence_spin_splitting_meV": 5, "valence_spin_splitting_coefficient_α_eV_Å": 0.06, "conduction_spin_splitting_meV": 16}, "ground_state": {"method": "r²SCAN+rVV10", "program": "dft", "energy_above_hull_meV_per_atom": 57, "magnetic_order": "none"}, "notes_on_the_results": {"notes": ["Without the coupling, neither edge is a threefold level that lies clear of the other bands, so no split-off energy is given.", "Spins at the valence edge: the band's two branches lie 4.6 meV apart. The edge lies 0.041 Å⁻¹ from Γ, where time reversal makes them meet, and under 1 meV higher than the band there. Near Γ they part by 2αk, with a linear coefficient α of 0.06 eV Å along [0 0 1] and under 0.05 across it. The spins point towards the point or away from it, in a radial pattern, one way where k lies along [0 0 1] and the other way where it lies across that. Their component along any one axis makes up at most 49% of their squared length, with each direction of k weighted by its splitting squared. Rashba's pattern makes up 0% of the spins' squared length, with the same weights.", "Spins at the conduction edge: the band's two branches lie 16 meV apart. The edge is a valley away from the k-points at which time reversal makes them meet, so it has no linear coefficient. Of such points the band comes nearest to the edge at L, 57 meV higher, near which its branches part by 2αk, with α of 0.08 eV Å along [0 3 1], under 0.05 roughly along [0 1 −3], and next to nothing at right angles to both."]}, "run_times": {"this_property": ["r²SCAN single point, 2 runs (9 atoms): 12 s (4×4×4 k-mesh) and 19 s (150 k-points) on 4 vCPUs (Intel Xeon).", "r²SCAN single point with band energies, 2 runs (9 atoms, 4×4×4 k-mesh): 27 s (bands at 27 k-points) and 34 s (bands at 49 k-points) on 4 vCPUs (Intel Xeon).", "r²SCAN+SOC single point with band energies (9 atoms, 4×4×4 k-mesh, with a search for the band edges over many further k-points): 56 s on 16 vCPUs (Intel Xeon).", "Together these used 21 vCPU-minutes."]}}